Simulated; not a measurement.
{"formula": "TlNdTe2", "space_group": "R-3m", "property": "band gap", "method": {"name": "HSE06, without phonons or spin–orbit coupling, but for the values that name the coupling", "program": "our DFT code", "known_error": "In our tests on six semiconductors with 4f electrons in the core, HSE06's gap was narrower than the measured one, mostly an edge of absorption, by 0.35 eV on average and by up to 0.6."}, "notes": ["Real 4f levels can lie within the gap, and absorb light below it.", "Coordinates of k are in the reciprocal axes of the conventional cell.", "The remaining notes are on the crystal's structure and ground state.", "Nd is calculated as trivalent, with its 4f electrons held in the core, so their moment and levels are left out. Its PAW file is pslibrary's, regenerated with an added f projector that was set by agreement with VASP.", "The ground state's values with spin–orbit coupling are our DFT code's without it, plus the changes that VASP finds in r²SCAN, since our DFT code can't add it with our PAW files that hold 4f electrons in the core."], "caution": "The crystal's structure or ground state is in some doubt; see the notes after the results.", "structure": {"cell": {"a": 4.529, "c": 24.226}, "sites": [["Tl", "3a", 0, 0, 0], ["Nd", "3b", 0, 0, 0.5], ["Te", "6c", 0, 0, 0.2412]], "relaxed_in": "r²SCAN+rVV10", "starting_structure": "a calculated one from the Materials Project"}, "values": {"band_gap_eV": 0.93, "gap_type": "indirect", "valence_top_at": "zone-boundary point k = (0, 0, 1.5)", "conduction_bottom_at": "zone-boundary point k = (0, 0.5, 1)", "least_direct_gap_eV": 1.8, "least_direct_gap_at": "zone-boundary point k = (0, 0, 1.5)", "band_gap_with_spin_orbit_eV": 0.82, "least_direct_gap_with_spin_orbit_eV": 1.63}, "ground_state": {"method": "r²SCAN+rVV10", "program": "our DFT code", "energy_above_hull_meV_per_atom": 0, "band_gap_eV": 0.71, "band_gap_with_spin_orbit_eV": 0.6, "magnetic_order_without_4f_moments": "none"}, "notes_on_the_results": {"notes": ["The gap with spin–orbit coupling is HSE06's, less the 0.11 eV that the coupling takes from the gap in VASP's r²SCAN on this structure. That is only an estimate, and may be too wide, since VASP's band edges weren't searched for. The least direct gap with it is estimated in the same way. The coupling can't be added in our DFT code, since our PAW files with 4f electrons in the core are only scalar-relativistic.", "The remaining notes are on the crystal's structure and ground state.", "The ground state's band edges weren't searched for again with spin–orbit coupling, so its gap with that may be too wide."]}, "run_times": {"this_property": ["Our DFT code, HSE06 single point with band energies (4 atoms, 108 k-points, bands at 2 k-points): 19 s on 16 vCPUs (AMD EPYC)."]}}